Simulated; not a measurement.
{"formula": "LiNbO3", "space_group": "R3c", "property": "spin–orbit splittings at the band edges", "method": {"name": "r²SCAN with spin–orbit coupling", "program": "dft", "known_error": "In our tests on 11 semiconductors with no atom heavier than tellurium, r²SCAN's split-off energies were typically 5% under the measured ones (in Carrier and Wei, arXiv:cond-mat/0403409), while its gaps are usually too narrow, and its spin splittings have had only one test against measurement (Sakano et al., arXiv:1205.3005)."}, "notes": ["The bands, and so the gap, were made self-consistent with spin–orbit coupling, with no atom moved.", "Coordinates of k are in the reciprocal axes of the conventional cell.", "The remaining notes are on the crystal's structure and ground state.", "In a wide-gap oxide of Ti, V, Nb, Ta, Mo or W, the gap in r²SCAN is typically 0 to 15% below the measured edge of absorption, by our tests."], "structure": {"cell": {"a": 5.138, "c": 13.885}, "sites": [["Li", "6a", 0, 0, 0], ["Nb", "6a", 0, 0, 0.218], ["O", "18b", 0.0448, 0.3436, 0.281]], "relaxed_in": "r²SCAN", "starting_structure": "a calculated one from the Materials Project"}, "values": {"r²SCAN_gap_without_the_coupling_eV": 4.0, "r²SCAN_gap_with_the_coupling_eV": 3.96, "valence_top_at": "near k = (0, 0, 0.5)", "conduction_bottom_at": "near k = (0.24, 0.38, 1)", "valence_spin_splitting_meV": 2, "conduction_spin_splitting_meV": 57}, "measured": ["Measured: band gap 4.0 eV (approximate).", "Measured: band gap 4.19 eV (ultraviolet reflectivity).", "Measured: optical gap 3.8 eV (single crystal, onset of fundamental absorption, approximate)."], "ground_state": {"method": "r²SCAN", "program": "dft", "energy_above_hull_meV_per_atom": 0, "magnetic_order": "none"}, "notes_on_the_results": {"notes": ["Without the coupling, neither edge is a threefold level that lies clear of the other bands, so no split-off energy is given.", "Spins at the valence edge: the band's two branches lie 2.3 meV apart. The edge is a valley away from the k-points at which time reversal makes them meet, so it has no linear coefficient.", "Spins at the conduction edge: the band's two branches lie 57 meV apart. The edge is a valley away from the k-points at which time reversal makes them meet, so it has no linear coefficient. Of such points the band comes nearest to the edge at Γ, 73 meV higher, near which its branches part by 2αk, with α of 0.12 eV Å along [0 0 1] and next to nothing across it.", "The remaining notes are on the crystal's structure and ground state.", "The crystal's relaxation began in space group P1 with 60 atoms in the primitive cell, and ended within 0.03 Å of the higher symmetry of space group R3c."]}, "run_times": {"this_property": ["r²SCAN+SOC single point with band energies (10 atoms, 108 k-points, with a search for the band edges over many further k-points): 10 s on 16 vCPUs (AMD EPYC)."]}}